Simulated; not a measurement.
{"formula": "Ti4GaAlC2", "space_group": "P-6m2", "property": "orbital make-up of the electronic states", "method": {"name": "r²SCAN, with Löwdin's projections of the states", "program": "our DFT code", "known_error": "In our tests on 61 crystals, our DFT code and VASP agreed within 0.05 eV on a centre and 1 point on a share nine times in ten, but another choice of orbitals often changes a share by 10 to 60% of itself, and typically moves a centre by 0.1 eV, or by 0.3 for an early metal's d and 0.7 for a metal's p."}, "notes": ["Our DFT code projects the states on free atoms' orbitals, made orthogonal by Löwdin's method, and our own script averages over energy, so counts and shares are approximate.", "A shell's centre is the mean energy of the middle 80% of its filled states, over all its element's atoms, and its marks are the means around their 10% and 90% points. Its count includes its share of the bonds, so a formally empty shell has one too.", "Energies are from the Fermi level, and states are counted down to −17 eV. A shell may have gaps between its marks, so its centre is a mean and needn't be a level. Weight in a distant band can pull a mark far out, and the centre too.", "Densities of states are of both spins, and are converged to about 5%, except beside narrow peaks and in dips. Those at the Fermi level are averaged over about 0.1 eV, so beside a steep edge they take in its tail.", "The rest of the states lies in shells that aren't named, such as most elements' outer s, or in no orbital, as between the atoms. Most metals' empty p shells aren't projected on, so their neighbours' counts and shares take in part of that weight."], "values": {"filled_shells": {"Ti 3d": {"electrons_per_atom": 2.8, "centre_eV": -2.23, "lower_mark_eV": null, "upper_mark_eV": -0.4}, "Ga 4s": {"electrons_per_atom": 1.2, "centre_eV": -5.83, "lower_mark_eV": -8.6, "upper_mark_eV": -2.5}, "Ga 4p": {"electrons_per_atom": 2.3, "centre_eV": -2.47, "lower_mark_eV": null, "upper_mark_eV": -0.8}, "Al 3p": {"electrons_per_atom": 2.4, "centre_eV": -2.47, "lower_mark_eV": -6.2, "upper_mark_eV": -0.8}, "C 2p": {"electrons_per_atom": 3.3, "centre_eV": -3.42, "lower_mark_eV": -4.8, "upper_mark_eV": -2.3}}, "states_at_the_fermi_level_per_eV_per_atom": 0.31, "mean_states_per_eV_per_atom_in_ranges_from_the_fermi_level": {"−1.5 to 0 eV": 0.65, "−0.3 to 0 eV": 0.35, "0 to 0.3 eV": 0.31, "0 to 1.5 eV": 0.44}, "shares_at_the_fermi_level_percent": {"Ti 3d": 83, "Ga 4p": 5, "Al 3p": 5, "C 2p": 2, "Ga 4s": 1, "the rest": 5}, "states_at_the_fermi_level_per_eV_per_atom_of_its_element": {"Ti 3d": 0.52, "Ga 4s": 0.025, "Ga 4p": 0.12, "Al 3p": 0.12, "C 2p": 0.023}}, "structure": {"cell": {"a": 3.061, "c": 13.542}, "sites": [["Ti", "2g", 0, 0, 0.3316], ["Ti", "2h", "1/3", "2/3", 0.1628], ["Ga", "1a", 0, 0, 0], ["Al", "1d", "1/3", "2/3", 0.5], ["C", "2i", "2/3", "1/3", 0.2468]], "relaxed_in": "r²SCAN", "starting_structure": "a calculated one, made by putting other elements into a structure from the Materials Project or the Crystallography Open Database and relaxing it with the learned potential PET-OMat"}, "ground_state": {"method": "r²SCAN", "program": "our DFT code", "energy_above_hull_meV_per_atom": 0, "magnetic_order": "none"}, "notes_on_the_results": {"notes": ["Part of Ti 3d lies far down, among the s bands, which pull its lower mark down to −6.3 eV, so that isn't given as a value.", "Part of Ga 4p lies far down, among the s bands, which pull its lower mark down to −7.0 eV, so that isn't given as a value.", "Within 1.5 eV of the Fermi level the density of states, per eV and atom and averaged over about 0.1 eV, is highest (1.02) at −1.25 eV. It stays above half of that from −1.63 to −0.48 eV, which reaches beyond those 1.5 eV. Within 1.5 eV of the Fermi level it is lowest (0.30) at +0.15 eV."]}, "run_times": {"this_property": ["Our DFT code, r²SCAN single point with density of states (8 atoms, 507 k-points, 3,125-point k-mesh for the density of states): 44 s on 4 vCPUs (AMD EPYC)."]}}